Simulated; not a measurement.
{"formula": "MnP2S6", "space_group": "C2", "property": "Bader charges", "method": {"name": "r²SCAN+rVV10, with Bader's analysis of the density", "program": "our DFT code", "known_error": "In our tests on over 100 crystals, our DFT code's and VASP's mean charges of an element differed by 0.01 e in the median, and by about 0.3 e at most, in perchlorates, where our DFT code's match a calculation with all the electrons."}, "notes": ["A Bader charge is not an oxidation state: in a salt it's usually smaller, and in an alloy it also counts how the atoms share the space.", "Our own script averages the atoms' charges, and gives any maximum of the density on a bond between two like atoms of a non-metal or metalloid to those atoms.", "The remaining notes are on the crystal's structure and ground state.", "Without a U, the gap in r²SCAN+rVV10 of a compound with moments on an open d shell can be several times too narrow.", "r²SCAN+rVV10 can choose the wrong magnetic order, or give one to a crystal that really has none."], "caution": "The crystal's structure or ground state is in some doubt; see the notes after the results.", "values": {"mean_charges_e": {"Mn": 1.33, "P": 1.25, "S": -0.64}, "mean_basin_volumes_Å3": {"Mn": 9.7, "P": 10.8, "S": 26.2}}, "structure": {"cell": {"a": 5.838, "b": 10.119, "c": 6.648, "beta": 106.48}, "sites": [["Mn", "2a", 0, 0, 0], ["P", "4c", 0.0549, 0.6671, 0.1684], ["S", "4c", 0.2249, 0.8428, 0.247], ["S", "4c", 0.231, 0.0057, 0.7564], ["S", "4c", 0.2418, 0.1523, 0.2439]], "relaxed_in": "r²SCAN+rVV10", "starting_structure": "a calculated one from the Alexandria database"}, "ground_state": {"method": "r²SCAN+rVV10", "program": "our DFT code", "energy_above_hull_meV_per_atom": 40, "magnetic_order": "antiferromagnetic", "kind_of_order_is_decided_in_this_method": false}, "notes_on_the_results": {"notes": ["The remaining notes are on the crystal's structure and ground state.", "The magnetic order is undecided, since the lowest states are too close to rank with confidence.", "The gap depends on the order: in r²SCAN+rVV10 and on the same k-points, another state, with a net moment of 3.0 μB per formula unit, has a gap that is 0.14 eV narrower."]}, "run_times": {"this_property": ["Our DFT code, r²SCAN+rVV10 single point with Bader charges (18 atoms, 120 k-points, spin-polarised): 84 s on 16 vCPUs (AMD EPYC)."]}}